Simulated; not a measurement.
{"conductor": "Al (fcc)", "boundary": "Σ19 (331)[1-10] symmetric tilt boundary", "disorientation_deg": 26.5, "guest": "Si", "series": ["The resistance that guests add to the Σ19 (331)[1-10] symmetric tilt boundary of Al (fcc)", "The resistance that Si adds to conductors' grain boundaries"], "method": "Landauer transmission at zero bias between two semi-infinite perfect crystals, from plane-wave PAW DFT in our DFT code, in r²SCAN, PBEsol and LAK (the meta-GGA of Lebeda, Aschebrock and Kümmel), all on one structure. The junction's potential comes from a slab of 53 atoms, with about 15 Å or more of each crystal, k-points that span 38 Å or more, a Gaussian smearing of 0.1 eV and no search for lower electronic states. Each crystal's potential comes from a bulk run of its own. The plane waves fade out smoothly around 300 eV in r²SCAN, 300 eV in PBEsol and 570 eV in LAK. The conductance per area, G, is averaged over the electrons' energies at 300 K, with the atoms at rest, and is summed over 1,944 inequivalent k-points in r²SCAN, which the program refined. With G₁ and G₂ the perfect crystals' ballistic conductances, the specific resistance is 1/G − (1/G₁ + 1/G₂)/2, a formula that takes the arriving electrons' directions to be randomised. 1 fΩ m² is 10⁻¹⁵ Ω m². Those sizes and methods are of the cell with 5.75 guests per nm². The clean boundary has the same cutoffs, in its own repeat.", "structure_found_by": "The clean boundary is flat, ordered and at 0 K. 1,290 trials on interatomic potentials, ranked by the learned potential PET-MAD, proposed its forms. r²SCAN relaxed the best in a periodic bicrystal, whose boundaries are about 14 Å apart, and this is the lowest that ended soundly, or the simplest that ties with it. It was then set between two perfect crystals at r²SCAN's lattice, which were held at the offset of that bicrystal's grains, and r²SCAN relaxed the 20 Å between them again, in a slab with about 7 Å or more of each. At 1.15 guests per nm², a learned potential proposed the guest's sites, r²SCAN relaxed 6 of them, and the lowest sound one was taken. Each denser cell starts from that site in a smaller repeat, with no new search, so it needn't be the lowest form at its coverage, and whether it would form wasn't calculated. Every cell was relaxed as a bicrystal with guests at one of its two boundaries, whose grains could part and slide, and then between perfect crystals as the clean one was. The guests are an ordered array, and not a random one. The dilute guest had no moment over 0.1 μB, so no cell has spin.", "tests": "On 15 ordered grain boundaries in 11 conductors, 25 Å of each crystal in the slab changed the resistance by at most 0.5%. Relaxing a region about 10 Å thicker around each of those boundaries changed its resistance by at most 2%. As a second code, SIESTA with TBtrans repeated 200 of our smaller ordered boundaries in PBEsol, on the same structures and by the same formula. Of those, 95 had a guest, and 183 were drawn at random. It gave no result on 2 more. Our DFT code's whole resistance differed from SIESTA's by a median 1.3%, and by at most 20%. In seven null tests, in which the guest was the host's own atom in a shaken supercell, the resistance came within 1.5% of the clean boundary's, and our margin for a real change is twice that. Without the refined run, what the guests add in the main method moved by a median 0.2% of the clean boundary's resistance, and by at most 3%, in 51 cells of 19 cases. A null test at copper's coherent twin was then 3.6% off, so without that run the margin is 7% at a boundary that reflects under a tenth.", "lab_check": "We found no usable measurement of what a known amount of an impurity adds to a boundary's resistance. On elemental metals' clean boundaries this method missed its lab check, as in earlier studies, since real polycrystals resisted up to several times as much.", "the_dilute_site": {"about": "In r²SCAN, PBEsol and RPBE, on r²SCAN's structures, scaled to each method's lattice, at a fixed length and at 0 K. A negative energy favours the boundary over the guest's lowest site in the bulk. In 20 tests, twice the area moved such an energy by about 0.04 eV on average (3 to 6% of the mean size), and by 0.2 eV at most. The lab check above isn't of these energies.", "sort": "in place of Al", "distance_from_the_boundary's_plane_A": 1.37, "segregation_energy_eV": {"r²SCAN": -0.34, "PBEsol": -0.26, "RPBE": -0.25}}, "by_coverage": [{"guests_per_nm2": 1.15, "guests'_spacing_along_their_rows_and_between_those_A": [9.4, 9.3], "doubts": ["Some of these results are doubtful; see the notes after them."], "results": {"r²SCAN": {"specific_resistance_fOhm_m2": 0.375, "conductance_per_fOhm_m2": 0.9062, "perfect_crystal's_ballistic_conductance_per_fOhm_m2": 1.37, "percent_of_channels_reflected": 34.0, "program's_estimate_of_the_k_sum's_error_in_the_conductance_percent": 0.8}, "PBEsol": {"specific_resistance_fOhm_m2": 0.336, "conductance_per_fOhm_m2": 0.9769, "perfect_crystal's_ballistic_conductance_per_fOhm_m2": 1.46, "percent_of_channels_reflected": 32.9, "program's_estimate_of_the_k_sum's_error_in_the_conductance_percent": 0.6}, "LAK": {"specific_resistance_fOhm_m2": 0.384, "conductance_per_fOhm_m2": 0.8864, "perfect_crystal's_ballistic_conductance_per_fOhm_m2": 1.34, "percent_of_channels_reflected": 34.0, "program's_estimate_of_the_k_sum's_error_in_the_conductance_percent": 0.8}}, "clean_boundary's_specific_resistance_fOhm_m2": {"r²SCAN": 0.373, "PBEsol": 0.338, "LAK": 0.382}, "added_resistance_fOhm_m2": {"r²SCAN": 0.001, "PBEsol": -0.002, "LAK": 0.002}, "added_as_percent_of_the_clean": {"r²SCAN": 0, "PBEsol": -1, "LAK": 1}, "agreement": "The change is within our margin of 3% in every method.", "in_r²SCAN": {"guest's_neighbours_within_1.25_times_its_shortest_bonds_A": {"Al": [2.52, 2.61, 2.68, 2.68, 2.72, 2.72, 2.8, 2.8, 2.97, 2.97]}, "widening_over_the_clean_boundary_A": -0.03, "grains'_slide_from_the_start_A": 0.01, "largest_change_in_a_distance_under_3.5_A_from_the_start_A": 0.06, "guest's_Bader_charge_e": "left out, as the program doubted its basins"}, "notes_on_the_results": {"doubts": ["In r²SCAN and PBEsol and LAK this cell or the clean one lacks the second, refined self-consistent run, so their difference is less sure."]}}, {"guests_per_nm2": 2.88, "guests'_spacing_along_their_rows_and_between_those_A": [5.6, 6.1], "doubts": ["Some of these results are doubtful; see the notes after them."], "results": {"r²SCAN": {"specific_resistance_fOhm_m2": 0.384, "conductance_per_fOhm_m2": 0.8996, "perfect_crystal's_ballistic_conductance_per_fOhm_m2": 1.37, "percent_of_channels_reflected": 34.5, "program's_estimate_of_the_k_sum's_error_in_the_conductance_percent": 0.6}, "PBEsol": {"specific_resistance_fOhm_m2": 0.346, "conductance_per_fOhm_m2": 0.9691, "perfect_crystal's_ballistic_conductance_per_fOhm_m2": 1.46, "percent_of_channels_reflected": 33.5, "program's_estimate_of_the_k_sum's_error_in_the_conductance_percent": 0.6}, "LAK": {"specific_resistance_fOhm_m2": 0.393, "conductance_per_fOhm_m2": 0.8801, "perfect_crystal's_ballistic_conductance_per_fOhm_m2": 1.35, "percent_of_channels_reflected": 34.6, "program's_estimate_of_the_k_sum's_error_in_the_conductance_percent": 0.6}}, "clean_boundary's_specific_resistance_fOhm_m2": {"r²SCAN": 0.373, "PBEsol": 0.338, "LAK": 0.382}, "added_resistance_fOhm_m2": {"r²SCAN": 0.01, "PBEsol": 0.007, "LAK": 0.011}, "added_as_percent_of_the_clean": {"r²SCAN": 3, "PBEsol": 2, "LAK": 3}, "agreement": "The change is within our margin of 3% in every method.", "in_r²SCAN": {"guest's_neighbours_within_1.25_times_its_shortest_bonds_A": {"Al": [2.51, 2.58, 2.68, 2.68, 2.71, 2.72, 2.82, 2.84, 2.96, 2.96]}, "widening_over_the_clean_boundary_A": -0.11, "grains'_slide_from_the_start_A": 0.05, "largest_change_in_a_distance_under_3.5_A_from_the_start_A": 0.1, "guest's_Bader_charge_e": "left out, as the program doubted its basins"}, "notes_on_the_results": {"doubts": ["In r²SCAN and PBEsol and LAK this cell or the clean one lacks the second, refined self-consistent run, so their difference is less sure."]}}, {"guests_per_nm2": 5.75, "guests'_spacing_along_their_rows_and_between_those_A": [2.8, 6.2], "doubts": ["Some of these results are doubtful; see the notes after them."], "results": {"r²SCAN": {"specific_resistance_fOhm_m2": 0.384, "conductance_per_fOhm_m2": 0.8985, "perfect_crystal's_ballistic_conductance_per_fOhm_m2": 1.37, "percent_of_channels_reflected": 34.5, "program's_estimate_of_the_k_sum's_error_in_the_conductance_percent": 0.6}, "PBEsol": {"specific_resistance_fOhm_m2": 0.341, "conductance_per_fOhm_m2": 0.972, "perfect_crystal's_ballistic_conductance_per_fOhm_m2": 1.45, "percent_of_channels_reflected": 33.2, "program's_estimate_of_the_k_sum's_error_in_the_conductance_percent": 0.6}, "LAK": {"specific_resistance_fOhm_m2": 0.397, "conductance_per_fOhm_m2": 0.8771, "perfect_crystal's_ballistic_conductance_per_fOhm_m2": 1.34, "percent_of_channels_reflected": 34.8, "program's_estimate_of_the_k_sum's_error_in_the_conductance_percent": 0.6}}, "clean_boundary's_specific_resistance_fOhm_m2": {"r²SCAN": 0.373, "PBEsol": 0.338, "LAK": 0.382}, "added_resistance_fOhm_m2": {"r²SCAN": 0.011, "PBEsol": 0.003, "LAK": 0.014}, "added_as_percent_of_the_clean": {"r²SCAN": 3, "PBEsol": 1, "LAK": 4}, "agreement": "The change is within our margin of 3% in some of the methods.", "in_r²SCAN": {"guest's_neighbours_within_1.25_times_its_shortest_bonds_A": {"Al": [2.48, 2.57, 2.65, 2.65, 2.71, 2.71, 2.88, 2.88], "Si": [2.82, 2.82]}, "widening_over_the_clean_boundary_A": -0.2, "grains'_slide_from_the_start_A": 0.13, "largest_change_in_a_distance_under_3.5_A_from_the_start_A": 0.16, "guest's_Bader_charge_e": "left out, as the program doubted its basins"}, "notes_on_the_results": {"doubts": ["In r²SCAN and PBEsol and LAK this cell or the clean one lacks the second, refined self-consistent run, so their difference is less sure."]}}], "the_boundary": {"about": "In r²SCAN, for the clean boundary in the periodic bicrystal. A bond joins atoms within 3.41 Å. An atom is disturbed if its neighbours lie, as a root mean square, over a tenth of the shortest bond from their places in either grain.", "lattice_constants_A": [3.995, 3.995, 3.995], "energy_J_m2": 0.6, "excess_volume_A3_per_A2": 0.47, "repeat's_area_A2": 17.4, "the_boundary's_plane_is": "a mirror", "disturbed_atoms_per_nm2": 28.8, "net_bonds_missing_per_nm2": 17.3, "shortest_distances_A": {"bicrystal": {"Al–Al": 2.59}, "bulk": {"Al–Al": 2.82}}}, "structure_at_5.75_guests_per_nm2": {"guest's_place_among_the_atoms_between_counted_from_0": 9, "repeat_in_the_plane_A": [[2.8246, 0.0, 0.0], [-1.4123, 6.1562, 0.0]], "lower_crystal": {"fills_the_heights_below_A": 4.298, "vectors_A": [[-2.8246, 0.0, 0.0], [-1.4123, -6.1562, 0.0], [1.4123, 2.2681, 0.9164]], "atoms_A": [["Al", 0.011, 4.22, 7.506]]}, "atoms_between_A": [["Al", 0.011, 3.568, 4.759], ["Al", 1.424, 5.84, 5.664], ["Al", 1.424, 1.944, 6.591], ["Al", 0.011, 4.216, 7.474], ["Al", 0.011, 0.338, 8.426], ["Al", 1.424, 2.605, 9.356], ["Al", 0.011, 4.84, 10.18], ["Al", 0.011, 1.03, 11.162], ["Al", 1.424, 3.248, 12.219], ["Si", 0.011, 5.513, 12.656], ["Al", 0.012, 1.491, 13.977], ["Al", 0.012, 5.363, 15.131], ["Al", 1.425, 3.097, 15.831], ["Al", 0.012, 0.879, 16.819], ["Al", 0.012, 4.732, 17.783], ["Al", 1.425, 2.477, 18.636], ["Al", 0.012, 0.21, 19.571], ["Al", 0.012, 4.085, 20.499], ["Al", 1.425, 1.82, 21.399], ["Al", 1.425, 5.71, 22.317], ["Al", 0.012, 3.443, 23.226]], "upper_crystal": {"fills_the_heights_above_A": 23.69, "vectors_A": [[2.8246, 0.0, 0.0], [1.4123, 6.1562, 0.0], [-1.4123, -2.2681, 0.9164]], "atoms_A": [["Al", 0.012, 4.092, 20.482]]}}, "run_times": ["r²SCAN relaxation between two leads, in our DFT code, 2 runs (37 atoms): 9 to 28 s each on 16 vCPUs (AMD EPYC, AMD EPYC 9755).", "r²SCAN relaxation of a bicrystal and its third vector, in our DFT code, 2 runs (150 atoms): 17 to 34 s each on 32 vCPUs (AMD EPYC).", "r²SCAN relaxation between two leads, in our DFT code, 2 runs (74 to 185 atoms): 28 to 141 s each on 32 vCPUs (AMD EPYC 9755).", "r²SCAN transmission in our DFT code, 2 runs (106 to 265 atoms): 452 to 1,793 s each on 32 vCPUs (AMD EPYC).", "PBEsol transmission in our DFT code (265 atoms): 1,793 s on 32 vCPUs (AMD EPYC).", "LAK transmission in our DFT code (265 atoms): 17,566 s on 32 vCPUs (AMD EPYC).", "r²SCAN transmission in our DFT code, 2 runs (53 atoms): 503 to 716 s each on 16 vCPUs (AMD EPYC, Intel Xeon).", "PBEsol transmission in our DFT code, 2 runs (53 atoms): 304 to 505 s each on 16 vCPUs (Intel Xeon).", "LAK transmission in our DFT code, 2 runs (53 atoms): 291 to 3,585 s each on 16 vCPUs (AMD EPYC, Intel Xeon).", "r²SCAN relaxation of a bicrystal and its third vector, in our DFT code, 4 runs (30 to 60 atoms): 7 to 62 s each on 16 vCPUs (AMD EPYC, AMD EPYC 9755, Intel Xeon).", "PBEsol transmission in our DFT code (106 atoms): 55 s on one H100.", "LAK transmission in our DFT code (106 atoms): 83 s on one H100."]}